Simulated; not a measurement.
{"material": "P6/mmm YbSi₂(11-20) on Fm-3m PaAs(100)", "family": "joints between two conductors", "design": {"substrate": "PaAs", "film": "YbSi2", "fit": 1}, "method": "One abrupt interface between two stoichiometric slabs in vacuum, at 0 K, with the film strained to the substrate. Indices are on the axes of each space group's standard setting. Each crystal was relaxed beforehand in r²SCAN+rVV10 in VASP. The learned potential PET-MAD ranked its faces and endings, and with D3 chose the arrangement, and but for magnetic metals and some other magnets set the film's thinning and inner displacements and each slab's far face, which DFT holds as they are. r²SCAN+rVV10 in our DFT code (PAW, 480 eV, dipole correction) relaxed up to 6 Å on each side of the interface, and the same atoms of each slab alone, for up to three pairs of endings. The values are those of the pair with the highest work of separation less the cost of its two cuts, which is the potential's less what the bare slabs gain in DFT.", "check_against_measurements": {"summary": "The works were compared with published values for 30 pairs. The 6 pairs of solid elements, whose values rest on estimated surface energies, were 0.27 J/m² off (root mean square), but the 24 of a metal on a carbide, nitride or boride, mostly measured as liquid drops and then raised by 28% (the median by which the solid metals' calculated surface energies exceed their liquids' measured surface tensions), were 1.3 J/m² too high on average, and their differences hardly beat predicting none (1.15 against 1.26 J/m²). The work functions of 41 faces, nearly all of elements, were 0.31 eV off, and 0.11 eV too low on average. Works between other compounds, and the distance, are unchecked. About a fifth of the library was added after this comparison: most of its magnets, ordered alloys and semimetals, every crystal of over 24 atoms, and those with Pr, Nd or a noble gas.", "properties": {"work of separation": {"bar": "missed, with an error in a change of 1.18 J/m², against a bar of 0.45 and 1.44 for predicting no change", "least_change_taken_as_resolved": "1.45 J/m²"}, "contact potential": {"bar": "missed, with an error in a change of 0.41 eV, against a bar of 0.30 and 0.82 for predicting no change", "least_change_taken_as_resolved": "0.45 eV"}}}, "warnings": ["Nothing tests how far the two crystals would react in time, or whether this interface could be grown. Other faces, endings or oxygen contents can give very different values."], "substrate": {"formula": "PaAs", "space_group": "Fm-3m", "lattice_lengths_A": [5.767, 5.767, 5.767], "face": "(100)", "cells_in_the_ending": 1, "outer_planes_before_relaxing": "PaAs, PaAs at 2.9 Å", "on_the_relaxed_bare_face": "each element's outermost atom lies at a depth of 0.0 Å for As and 0.4 Å for Pa", "bare_work_function_eV": 3.3}, "film": {"formula": "YbSi2", "space_group": "P6/mmm", "lattice_lengths_A": [3.996, 3.996, 4.191], "face": "(11-20)", "cells_in_the_ending": 1, "outer_planes_before_relaxing": "YbSi₂, YbSi₂ at 2.0 Å", "on_the_relaxed_bare_face": "each element's outermost atom lies at a depth of 0.0 Å for Si and 0.2 Å for Yb", "note": "The lattice lengths are the unstrained crystal's, and the bare levels the strained film's.", "bare_work_function_eV": 4.01}, "fit": "3 cells of YbSi₂(11-20) on 5 of PaAs(100), with [0001] along [011], in 83.2 Å² and 94 atoms; the film is strained by −1.8% and −2.7% in the plane and +2.3% along its normal", "values": {"work_of_separation_J_per_m2": 1.58, "shortest_distance_across_A": 2.82, "contact_potential_eV": 0.71}, "standard_errors": {}, "definitions": {"work_of_separation_J_per_m2": "The energy to part the interface into two relaxed slabs, with the film still strained.", "shortest_distance_across_A": "The shortest distance between an atom of the substrate and one of the film.", "contact_potential_eV": "The film's work function less the substrate's, on the bare faces that join."}, "search": ["the learned potential PET-MAD, with D3's dispersion, relaxed 32 placings, and has a work of separation of 1.40 J/m² for this one", "PaAs ends, before relaxing and in one cell of its face, in PaAs, PaAs at 2.9 Å", "YbSi₂ ends, before relaxing and in one cell of its face, in YbSi₂, YbSi₂ at 2.0 Å", "the potential has no spin, and was given Ca in place of Yb"], "other_endings": [], "bonding": "shortest distance across 2.82 Å (Si–Pa, the film's atom first); contacts within 1.17 times their covalent radii and 0.7 Å of both atoms' shortest: Si–Pa 9.6 per nm² at 2.82–3.32 Å, Yb–As 3.6 per nm² at 2.88–3.54 Å, Yb–Pa 2.4 per nm² at 3.55 Å", "structure": {"cell_A": [[4.078, 0.0, 0.0], [0.0, 20.391, 0.0], [0.0, 0.0, 35.84]], "symbols": "Pa As Pa As Pa As Pa As Pa As Pa As Pa As Pa As Pa As Pa As Pa As Pa As Pa As Pa As Pa As Pa As Pa As Pa As Pa As Pa As Yb Si Si Yb Si Si Yb Si Si Yb Si Si Yb Si Si Yb Si Si Yb Si Si Yb Si Si Yb Si Si Yb Si Si Yb Si Si Yb Si Si Yb Si Si Yb Si Si Yb Si Si Yb Si Si Yb Si Si Yb Si Si", "substrate_atoms": 40, "positions_from_the_learned_potential_A": [[2.05, 2.02, 7.35], [0.0, 20.36, 6.98], [0.01, 20.39, 9.98], [2.05, 2.04, 10.09], [2.05, 2.05, 12.9], [0.0, 0.01, 12.83], [0.01, 0.1, 15.66], [2.05, 2.08, 15.81], [2.05, 6.09, 7.35], [0.0, 4.05, 6.98], [0.01, 4.08, 9.98], [2.05, 6.12, 10.09], [2.05, 6.14, 12.91], [0.0, 4.1, 12.83], [0.01, 4.05, 15.66], [2.05, 6.1, 15.81], [2.05, 10.17, 7.35], [0.0, 8.13, 6.98], [0.01, 8.16, 9.98], [2.05, 10.2, 10.09], [2.05, 10.2, 12.95], [0.0, 8.17, 12.9], [0.01, 8.18, 15.81], [2.04, 10.24, 15.89], [2.05, 14.25, 7.35], [0.0, 12.2, 6.98], [0.01, 12.23, 9.98], [2.05, 14.27, 10.09], [2.05, 14.29, 12.95], [0.0, 12.25, 12.89], [0.01, 12.27, 15.76], [2.04, 14.3, 15.89], [2.05, 18.33, 7.35], [0.0, 16.28, 6.98], [0.01, 16.31, 9.98], [2.05, 18.35, 10.09], [2.05, 18.36, 12.91], [0.0, 16.33, 12.89], [0.01, 16.37, 15.8], [2.05, 18.45, 15.81], [2.05, 8.88, 28.86], [0.01, 11.12, 28.83], [0.01, 6.64, 28.82], [2.05, 12.28, 26.76], [0.01, 7.72, 26.76], [0.01, 10.04, 26.76], [2.05, 8.88, 24.68], [0.02, 11.12, 24.69], [0.01, 6.63, 24.7], [2.05, 12.27, 22.66], [0.02, 7.75, 22.68], [0.01, 10.04, 22.65], [2.05, 8.93, 20.63], [0.01, 11.12, 20.57], [0.0, 6.67, 20.63], [2.05, 12.28, 18.67], [0.01, 7.84, 18.62], [0.01, 10.14, 18.42], [2.05, 2.09, 28.86], [0.01, 4.33, 28.83], [0.01, 20.24, 28.82], [2.05, 5.48, 26.76], [0.01, 0.93, 26.76], [0.01, 3.24, 26.76], [2.05, 2.08, 24.68], [0.02, 4.33, 24.69], [0.01, 20.22, 24.7], [2.05, 5.49, 22.66], [0.01, 0.92, 22.64], [0.01, 3.23, 22.64], [2.05, 2.08, 20.61], [0.01, 4.35, 20.58], [0.01, 20.2, 20.58], [2.05, 5.59, 18.61], [0.01, 0.91, 18.52], [0.01, 3.25, 18.52], [2.05, 15.68, 28.86], [0.01, 17.92, 28.83], [0.01, 13.44, 28.82], [2.05, 19.08, 26.76], [0.01, 14.52, 26.76], [0.01, 16.84, 26.76], [2.05, 15.67, 24.68], [0.02, 17.92, 24.69], [0.01, 13.42, 24.7], [2.05, 19.06, 22.66], [0.02, 14.5, 22.65], [0.0, 16.8, 22.67], [2.05, 15.63, 20.63], [0.01, 17.88, 20.62], [0.01, 13.44, 20.58], [2.05, 18.96, 18.61], [0.01, 14.41, 18.42], [0.01, 16.72, 18.62]], "relaxed_positions_A": [[2.05, 2.02, 7.35], [0.0, 20.36, 6.98], [0.01, 20.39, 9.98], [2.05, 2.04, 10.09], [2.05, 2.05, 12.91], [0.01, -0.0, 12.84], [0.01, 0.08, 15.69], [2.05, 2.05, 15.82], [2.05, 6.09, 7.35], [0.0, 4.05, 6.98], [0.01, 4.08, 9.98], [2.05, 6.12, 10.09], [2.05, 6.13, 12.94], [0.01, 4.09, 12.84], [0.01, 4.03, 15.69], [2.05, 6.08, 15.87], [2.05, 10.17, 7.35], [0.0, 8.13, 6.98], [0.01, 8.16, 9.98], [2.05, 10.2, 10.09], [2.05, 10.21, 12.94], [0.01, 8.18, 12.9], [0.01, 8.15, 15.82], [2.05, 10.21, 15.85], [2.05, 14.25, 7.35], [0.0, 12.2, 6.98], [0.01, 12.23, 9.98], [2.05, 14.27, 10.09], [2.05, 14.27, 12.94], [0.01, 12.24, 12.93], [0.01, 12.24, 15.87], [2.05, 14.28, 15.85], [2.05, 18.33, 7.35], [0.0, 16.28, 6.98], [0.01, 16.31, 9.98], [2.05, 18.35, 10.09], [2.05, 18.35, 12.95], [0.01, 16.31, 12.91], [0.01, 16.35, 15.83], [2.05, 18.42, 15.87], [2.05, 8.89, 28.81], [0.01, 11.13, 28.78], [0.01, 6.65, 28.77], [2.05, 12.28, 26.71], [0.01, 7.73, 26.71], [0.01, 10.04, 26.71], [2.05, 8.88, 24.63], [0.01, 11.13, 24.64], [0.01, 6.63, 24.65], [2.05, 12.28, 22.66], [0.01, 7.75, 22.64], [0.01, 10.04, 22.62], [2.05, 8.92, 20.62], [0.01, 11.11, 20.58], [0.01, 6.66, 20.61], [2.05, 12.28, 18.78], [0.01, 7.83, 18.63], [0.01, 10.18, 18.4], [2.05, 2.09, 28.81], [0.01, 4.33, 28.78], [0.01, 20.24, 28.77], [2.05, 5.49, 26.71], [0.01, 0.93, 26.71], [0.01, 3.25, 26.71], [2.05, 2.08, 24.63], [0.01, 4.33, 24.64], [0.01, 20.22, 24.65], [2.05, 5.49, 22.64], [0.01, 0.93, 22.62], [0.01, 3.23, 22.63], [2.05, 2.08, 20.63], [0.01, 4.34, 20.59], [0.01, 20.21, 20.59], [2.05, 5.56, 18.7], [0.01, 0.89, 18.53], [0.01, 3.26, 18.53], [2.05, 15.68, 28.81], [0.01, 17.93, 28.78], [0.01, 13.44, 28.77], [2.05, 19.08, 26.71], [0.01, 14.52, 26.71], [0.01, 16.84, 26.71], [2.05, 15.68, 24.63], [0.01, 17.92, 24.64], [0.01, 13.43, 24.65], [2.05, 19.06, 22.64], [0.01, 14.51, 22.62], [0.01, 16.8, 22.64], [2.05, 15.63, 20.62], [0.01, 17.89, 20.6], [0.01, 13.43, 20.58], [2.05, 18.98, 18.7], [0.01, 14.37, 18.41], [0.01, 16.71, 18.63]], "largest_force_eV_per_A": 0.018}, "run_times": ["structure search with the learned potential PET-MAD and D3 (94 atoms): 102 s on 16 vCPUs (AMD EPYC).", "r²SCAN+rVV10 relaxation of a slab in our DFT code, 3 runs (40 to 94 atoms): 340 to 2,608 s each on 16 vCPUs (AMD EPYC).", "r²SCAN+rVV10 single point of a slab in our DFT code, 3 runs (40 to 94 atoms): 204 to 1,997 s each on 16 vCPUs (AMD EPYC, Intel Xeon)."]}